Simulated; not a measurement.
{"property": "core-level binding energies and their shifts (XPS)", "surface": "bare amorphous InGaZnO₄", "species": "AlMe3 (trimethylaluminium), adsorbed whole. Its Al is bonded to 1 O of the surface; 1 of its C is bonded to 1 In of the surface.", "structure_from": "r²SCAN+rVV10 in our DFT code relaxed it, after a search with a learned potential. It's the lowest structure found in which the adsorbate stays whole, but the search also met a lower product of a reaction. In that functional it lies at -2.50 eV from the clean slab and the free adsorbate.", "series": ["Core levels after adsorption of the methylaluminium chlorides on bare amorphous InGaZnO₄, changing the number of Cl", "Core levels after adsorption of compounds of Al on bare amorphous InGaZnO₄, changing the ligands"], "slab": "The slab was cut from a glass that the learned potential PET-MAD-S 1.6 quenched from the melt, and that r²SCAN+rVV10 relaxed to zero stress. Its lower part is held, and carries three split water molecules. That potential placed the water, and annealed the slab, and r²SCAN+rVV10 then chose among several forms. Here its cell has 51 O, 12 Zn, 12 In, 12 Ga, 15 H, Al and 3 C in all, on 1.16 nm², which makes 0.86 of the added species per nm². This is one patch of 1.2 nm² of one glass, whose sites differ from each other and from other patches'.", "definition": "A binding energy is the energy that takes one electron out of that atom's core shell, with the other electrons relaxed and the nuclei held, as in the main line of an X-ray photoelectron spectrum (XPS). It counts from the clean face's vacuum level, with the substrate's own lines held where they are on the clean face, as spectra are aligned in practice. A measured spectrum counts from the sample's Fermi level, and so lies several eV lower, so it's the distances between the lines here, the substrate's included, that compare with one. A shift is this line less the other, so that a positive one is a higher binding energy. Its initial-state part is the change in the depth of the shell's Kohn–Sham level without a hole, and its final-state part is the rest, which is negative where the hole is better screened. Satellites, multiplets and vibrations are left out.", "method": "Plane-wave PAW DFT in VASP 6.6.1, in r²SCAN, HSE06 and PBEsol, all on that one structure, with a cutoff of 450 eV, real-space projectors, Gaussian smearing of 0.05 eV, the Γ point, and the Coulomb kernel cut off across the vacuum. The PAW files are O, Zn, In_d, Ga_d, H, Al_GW and C. Each energy is the difference of two self-consistent total energies, with and without the hole (ΔSCF). The hole is spherical and has no spin, and the rest of the core is frozen. The runs have no spin. The electron leaves the slab. Our own classical correction turns the thin slab, with a hole in every cell, into a thick solid with one hole. It treats the hole as a charge in a layered dielectric (after Komsa and Pasquarello, Phys. Rev. Lett. 110, 095505, 2013), whose permittivity is the slab's own answer to a field in r²SCAN. With a hole the bands' fillings are held, with few or no empty bands, so VASP's warnings of too few bands and of their order are expected. The energy is minimised until a step gains under 3 meV, or for at most 16 steps (twice, if those still gain over 30), in PBEsol from the ground state's orbitals, and then in each other functional from the last one's. That aims at the state which grows out of the ground state, though where the hole pulls an empty level down, electrons can drift into it. Charges are Bader's, from critic2, and count the hole's own. They're only a rough guide to a shift, since a hole makes its atom's basin swell, and the border between two atoms of one element moves easily. So a species' gain of Bader electrons overstates what the hole draws from the slab, most of all where its atom is bonded to the surface. A bond here is a distance within about 0.4 Å of the sum of two covalent radii.", "scale": "The calculation gives only differences, so each functional is made to match one measured line of each element, which no shift depends on: Al 2p3/2 at 72.7 eV from the Fermi level in aluminium (as given by Preobrajenski et al., 2021), with HSE06 made to match r²SCAN on AlCl3 gas instead; C 1s at 290.84 eV in CH4 gas (as given by Wang and Chong, 2025); In 3d5/2 at 443.9 eV from the Fermi level in indium (as given by the X-Ray Data Booklet), with HSE06 made to match r²SCAN on InMe3 gas instead; O 1s at 539.9 eV in H2O gas (as given by Ozaki et al., 2016); Ga 2p3/2 at 1116.4 eV from the Fermi level in gallium (as given by the X-Ray Data Booklet), with HSE06 made to match r²SCAN on GaMe3 gas instead; Zn 2p3/2 at 1021.8 eV from the Fermi level in zinc (as given by the X-Ray Data Booklet), with HSE06 made to match r²SCAN on ZnMe2 gas instead. ", "known_errors": "Our lab check was on OH, water and small molecules on oxides, half of them on TiO₂. r²SCAN missed 14 measured shifts between two lines of one element in one sample by 0.30 eV on average, or 11% of their mean size (HSE06 by 0.31 eV and PBEsol by 0.29 eV), and by 1.1 at most, and had the right sign in 14 of the 14 of 0.2 eV or more. It missed 4 distances between lines of unlike elements by 0.34 eV on average, or 0.16% (HSE06 by 0.26 eV and PBEsol by 0.53 eV), and by 0.5 at most. That met our own marks. It had no case like this one, with such a species on this sort of substrate, so these values' errors may be larger. The scale of Al, In, Ga and Zn is set in a metallic crystal, and carries over to other materials less well. On such scales r²SCAN's binding energies of gases were off from measurements by -0.1 to +0.1 eV for Sn, -1.2 to -0.3 eV for Ti, -1.1 to -0.3 eV for Cr, +0.3 to +0.4 eV for Fe and +0.2 to +0.9 eV for Co (at most 0.3%), and no other element was tested. A distance between such a line and another element's has that error too, and shifts between like compounds should be surer. On the molecules by which we chose the PAW files, r²SCAN's shifts differed on average from those of all-electron PySCF, whose whole core relaxes, by 0.15 eV for Al (6%; 6 molecules; 0.09 eV in the final-state part alone), 0.05 eV for C (1%; 10 molecules; 0.03 eV in the final-state part alone), 0.04 eV for In (2%; 3 molecules; 0.08 eV in the final-state part alone), 0.03 eV for O (2%; 8 molecules; 0.05 eV in the final-state part alone), 0.04 eV for Ga (2%; 4 molecules; 0.29 eV in the final-state part alone) and 0.14 eV for Zn (6%; 3 molecules; 0.29 eV in the final-state part alone). In tests on a few insulators and semiconductors, a line moved by 0.03 eV on average and 0.16 at most with the holes twice as far apart, at the same coverage (21 holes, in PBEsol); by 0.03 eV on average and 0.10 at most with a thicker slab (9 holes, in PBEsol); by 0.01 eV on average and 0.08 at most with a finer k-mesh (15 holes, in PBEsol); by 0.03 eV on average and 0.13 at most with a cutoff of 600 eV and exact projectors (9 holes, in r²SCAN). Between our thin slabs of one compound, the distance of the substrate's own lines from each other varies by up to about 0.4 eV (0.7 in SrTiO₃). No shift of a surface species from a free molecule was checked against measurements, and such a one also has the error of the face's vacuum level. The lines are for this coverage, and include the field of the species in the other cells. In three PBEsol tests outside metals, a quarter of the coverage moved a line by 0.14 to 0.37 eV, or 14 to 27% of the species' change to the vacuum level. A line also depends on its structure: bonds 0.02 Å shorter moved one molecule's Hf 4f by 0.22 eV.", "substrate": {"about": "Its own lines are of a hole on one atom near the clean slab's middle, which is only 5 Å under its outermost atoms, moved by their initial-state shifts to the mean of that element's atoms there.", "binding_energy_eV": {"In 3d5/2": {"r²SCAN": 450.38, "HSE06": 450.5, "PBEsol": 450.19}, "Ga 2p3/2": {"r²SCAN": 1123.01, "HSE06": 1123.15, "PBEsol": 1122.76}, "Zn 2p3/2": {"r²SCAN": 1027.16, "HSE06": 1027.3, "PBEsol": 1027.0}, "O 1s": {"r²SCAN": 536.04, "HSE06": 536.05, "PBEsol": 536.09}}, "standard_deviation_of_those_atoms'_levels_in_r²SCAN_eV": {"In": 0.25, "Ga": 0.2, "Zn": 0.23, "O": 0.27}, "electronic_permittivity_in_the_slab's_middle_in_r²SCAN": 4.2, "change_of_the_vacuum_level_from_the_clean_face's_in_r²SCAN_eV": -0.4}, "lines": [{"line": "Al 2p3/2", "atom": "Al1", "which_is": "Al in AlMe3, bonded to 3 C, and to O of the surface", "atoms_like_it_with_itself": 1, "bond_lengths_ang": {"C": [1.95, 2.03, 2.11], "surface O": [1.8]}, "height_over_the_clean_face's_outermost_heavy_atom_ang": 1.1, "binding_energy_eV": {"r²SCAN": 78.79, "HSE06": 78.75, "PBEsol": 78.67}, "shifts": [{"from": "free AlMe3's Al bonded to 3 C", "eV": {"r²SCAN": -0.55, "HSE06": -0.55, "PBEsol": -0.65}, "initial-state_part_in_r²SCAN_eV": 0.93, "final-state_part_in_r²SCAN_eV": -1.48}], "in_r²SCAN": {"bader_charge_without_and_with_the_hole_e": [2.34, 2.45], "species'_gain_of_bader_electrons_with_the_hole": 0.27, "correction_for_the_hole's_images_already_included_eV": 3.02}}, {"line": "C 1s", "atom": "C2", "which_is": "C in AlMe3, bonded to 3 H and Al, and to In of the surface", "atoms_like_it_with_itself": 1, "bond_lengths_ang": {"H": [1.09, 1.1, 1.1], "Al": [2.11], "surface In": [2.45]}, "height_over_the_clean_face's_outermost_heavy_atom_ang": 1.0, "binding_energy_eV": {"r²SCAN": 289.56, "HSE06": 289.63, "PBEsol": 289.6}, "shifts": [{"from": "free AlMe3's C bonded to 3 H and Al", "eV": {"r²SCAN": 0.11, "HSE06": 0.15, "PBEsol": 0.06}, "initial-state_part_in_r²SCAN_eV": 1.54, "final-state_part_in_r²SCAN_eV": -1.43}], "in_r²SCAN": {"bader_charge_without_and_with_the_hole_e": [-0.67, -1.34], "species'_gain_of_bader_electrons_with_the_hole": 0.22, "correction_for_the_hole's_images_already_included_eV": 3.01}}, {"line": "C 1s", "atom": "C3", "which_is": "C in AlMe3, bonded to 3 H and Al", "atoms_like_it_with_itself": 1, "bond_lengths_ang": {"H": [1.09, 1.09, 1.09], "Al": [1.95]}, "height_over_the_clean_face's_outermost_heavy_atom_ang": 2.9, "binding_energy_eV": {"r²SCAN": 288.94, "HSE06": 289.0, "PBEsol": 289.02}, "shifts": [{"from": "free AlMe3's C bonded to 3 H and Al", "eV": {"r²SCAN": -0.51, "HSE06": -0.48, "PBEsol": -0.52}, "initial-state_part_in_r²SCAN_eV": 0.39, "final-state_part_in_r²SCAN_eV": -0.9}], "in_r²SCAN": {"bader_charge_without_and_with_the_hole_e": [-0.74, -1.34], "species'_gain_of_bader_electrons_with_the_hole": 0.15, "correction_for_the_hole's_images_already_included_eV": 3.33}}, {"line": "C 1s", "atom": "C4", "which_is": "C in AlMe3, bonded to 3 H and Al", "atoms_like_it_with_itself": 1, "bond_lengths_ang": {"H": [1.09, 1.1, 1.1], "Al": [2.03]}, "height_over_the_clean_face's_outermost_heavy_atom_ang": 0.5, "binding_energy_eV": {"r²SCAN": 289.61, "HSE06": 289.69, "PBEsol": 289.6}, "shifts": [{"from": "free AlMe3's C bonded to 3 H and Al", "eV": {"r²SCAN": 0.16, "HSE06": 0.21, "PBEsol": 0.06}, "initial-state_part_in_r²SCAN_eV": 1.7, "final-state_part_in_r²SCAN_eV": -1.54}], "in_r²SCAN": {"bader_charge_without_and_with_the_hole_e": [-0.62, -1.35], "species'_gain_of_bader_electrons_with_the_hole": 0.2, "correction_for_the_hole's_images_already_included_eV": 2.91}}, {"line": "In 3d5/2", "atom": "In5", "which_is": "surface In bonded to 4 O, and to C of the species", "atoms_like_it_with_itself": 1, "bond_lengths_ang": {"O": [1.98, 2.05, 2.12, 2.41], "species C": [2.45]}, "height_over_the_clean_face's_outermost_heavy_atom_ang": -1.1, "binding_energy_eV": {"r²SCAN": 450.37, "HSE06": 450.45, "PBEsol": 450.22}, "shifts": [{"from": "the substrate's own line", "eV": {"r²SCAN": -0.01, "HSE06": -0.06, "PBEsol": 0.03}, "initial-state_part_in_r²SCAN_eV": -0.07, "final-state_part_in_r²SCAN_eV": 0.06}], "in_r²SCAN": {"bader_charge_without_and_with_the_hole_e": [1.81, 2.23], "correction_for_the_hole's_images_already_included_eV": 2.73}}, {"line": "O 1s", "atom": "O6", "which_is": "surface O bonded to Ga and In, and to Al of the species", "atoms_like_it_with_itself": 1, "bond_lengths_ang": {"Ga": [1.81], "In": [2.12], "species Al": [1.8]}, "height_over_the_clean_face's_outermost_heavy_atom_ang": -0.1, "binding_energy_eV": {"r²SCAN": 536.56, "HSE06": 536.55, "PBEsol": 536.61}, "shifts": [{"from": "the substrate's own line", "eV": {"r²SCAN": 0.52, "HSE06": 0.5, "PBEsol": 0.52}, "initial-state_part_in_r²SCAN_eV": 0.07, "final-state_part_in_r²SCAN_eV": 0.45}], "in_r²SCAN": {"bader_charge_without_and_with_the_hole_e": [-1.41, -0.84], "correction_for_the_hole's_images_already_included_eV": 2.82}}], "agreement_of_the_functionals": {"shifts_whose_sign_they_agree_on": 3, "shifts_whose_sign_they_disagree_on": 0, "other_shifts_within_0.1_eV_of_zero_in_one_or_more": 3, "their_mean_span": "0.08 eV, or 27% of the shifts' mean size"}, "clean_face's_top_atoms'_binding_energies_in_r²SCAN_eV": ["O bonded to Ga and In, 0.0 Å deep: 535.19", "In bonded to 4 O, 1.1 Å deep: 450.23", "O bonded to 2 Ga and Zn, 3.1 Å deep: 536.43", "O bonded to Zn and 2 Ga, 0.9 Å deep: 537.14", "O bonded to Ga, Zn and In, 2.0 Å deep: 536.06", "O bonded to Ga, Zn and In, 2.1 Å deep: 536.50", "O bonded to 3 Ga, 2.8 Å deep: 535.98", "O bonded to 3 Ga, 1.5 Å deep: 537.15", "O bonded to 2 Ga, 0.4 Å deep: 535.70"], "structure": {"about": "In Å, with z along the outward normal. The atoms with lines are numbered, and the rest of the species and the slab's nearest atoms follow.", "cell_ang": [[10.829, 0.0, 0.0], [0.318, 10.751, 0.0], [0.0, 0.0, 26.0]], "atoms": ["Al1 0.00 0.00 0.00", "C2 1.93 -0.84 -0.13", "C3 -0.39 0.67 1.79", "C4 -1.10 -1.59 -0.62", "In5 1.82 0.48 -2.19", "O6 0.13 1.32 -1.22", "H -2.10 -1.22 -0.86", "H -1.16 -2.42 0.08", "H -0.47 -1.86 -1.49", "H 2.82 -0.29 0.18", "H 2.26 -1.68 -0.76", "H 1.59 -1.35 0.78", "H -1.35 1.18 1.82", "H -0.42 -0.12 2.54", "H 0.36 1.40 2.12", "Ga -0.31 2.57 -2.46", "O 3.68 1.13 -2.10", "Zn -1.99 -2.26 -2.77", "O 1.12 -0.93 -3.51", "O 1.01 2.20 -3.67", "O -1.70 -0.42 -3.23", "O -0.70 -3.57 -3.61", "Zn 1.31 -2.78 -3.53", "O -2.20 2.53 -2.70", "Ga 4.47 0.94 -3.68", "O -3.85 -2.52 -3.23", "O -0.56 4.37 -2.04", "O 2.30 6.32 -2.83", "O 4.11 -0.70 -4.56", "Zn 0.60 5.63 -2.69", "Ga -2.80 1.01 -3.56"]}, "run_times": ["the ground state of a slab in VASP, in PBEsol and then r²SCAN and then HSE06, with its answer to a field (106 atoms): 1,060 s on 16 vCPUs (AMD EPYC).", "a core hole of a slab in VASP, in PBEsol and then r²SCAN and then HSE06, 6 runs (106 atoms): 746 to 1,102 s each on 16 vCPUs (AMD EPYC, Intel Xeon)."]}